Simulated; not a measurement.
{"defect": "a dangling bond on Ge, backed by two Si and one Ge", "passivant": "H", "place": "0.9 Å into the Si₀.₇₅Ge₀.₂₅ from interface 1, relaxed Si₀.₇₅Ge₀.₂₅(001) under SiO₂", "stack": "SiO₂ on relaxed Si₀.₇₅Ge₀.₂₅(001)", "series": ["one dangling bond's passivants (at H106, a dangling bond on Ge, backed by two Si and one Ge) in a stack of SiO₂ on relaxed Si₀.₇₅Ge₀.₂₅(001), by the passivant", "H on the dangling bonds in a stack of SiO₂ on relaxed Si₀.₇₅Ge₀.₂₅(001)", "H, at the dangling bond that H106 leaves in a stack of SiO₂ on relaxed Si₀.₇₅Ge₀.₂₅(001), and in stacks of the same bonding, by the channel's share of Ge"], "model": "The clean cell has 212 atoms and is 11.0 × 11.0 Å in the plane. It repeats 18 Å of Si₀.₇₅Ge₀.₂₅ and 12 Å of amorphous SiO₂, with no vacuum. In the plane the Si₀.₇₅Ge₀.₂₅ has r²SCAN's lattice constant (a = 5.495 Å). The alloy is ordered, but its atoms that bond to the film's anions are all Si, and those that bear H are Ge. Its band edges are those of a 16-atom cell of another order, which in r²SCAN lay within 0.06 eV (about 10% of the gap) of the mean of six random 64-atom ones. The film is one small, fully bonded network of about 2.3 g/cm³, which stands in for the glass. The channel's atoms with one, two and three bonds to O number 5, 2 and 1 at interface 1, and 4, 3 and 2 at interface 2. The cell has the bonds of a model of SiO₂ on relaxed Si₀.₅Ge₀.₅(001). That is one of 48 networks that were annealed by switching bonds under a model of springs, with four H atoms on chosen sorts of site. The learned potential PET-MAD relaxed the lowest, and r²SCAN chose among eight for a low energy, a clean gap, a small field in the channel and a usual density. The cell was aged until 47 anneals and pushes with PET-MAD proposed nothing that r²SCAN put 0.01 eV lower. r²SCAN then relaxed its atoms and its period. A real interface has many local structures, and this is only one. The alloy's order has two planes of pure Si and two of half Ge in turn, which a trend with depth will follow.", "method": "Plane-wave PAW DFT in our DFT code, with waves that fade out about a cutoff of 510 eV and end at 561, the one k-point (¼, ¼, ¼) and 0.01 eV of Gaussian smearing. The meta-GGA r²SCAN and the screened hybrid HSE06 each relaxed all the atoms, at a fixed lattice. The learned potential PET-MAD, which knows no charge, relaxed 10 starts of the bare defect and 12 with the passivant, and proposed their forms. Rough neutral single points, and then the relaxed states' orbitals, suggested which charges could be stable with the Fermi level between about -1.6 and 2.6 eV on HSE06's scale below. No charge past ±4 was tried, nor past ±2 in a cell that differs from the clean one only by an O atom or an added H. r²SCAN relaxed the likeliest forms, and any that were built by rule, with the charge +1, 0 or −1 when bare and 0 with the passivant. In each charge that the passivated one held, it also relaxed any new form among the lowest two that another learned potential found from those forms and 32 or more distortions. HSE06 relaxed the lowest of them, and further starts. Each charge's lowest state was then solved again with a free spin and a search for lower electronic states. A charge counts only if it stays at the defect, and its periodic images are removed by this study's own solution of Komsa and Pasquarello's model for layered dielectrics. The single points are only of the charges that HSE06 holds. So small a cell can't show a shallow level. A layer's band edges are calculated apart, in the same functional on a k-mesh, and lined up by the potential at its inner atoms. They are the bulk material's, and lack a thin layer's confinement, though a monolayer's are those of the lone sheet. A crystal's have r²SCAN's shift from spin–orbit coupling, which nothing else has, and a glass's lie in the tails of its bands. No energy has vibrations or temperature.", "known_errors": "Against 10 measured activation energies of H₂'s reaction with dangling bonds and of the H's loss, with zero-point terms, HSE06 was 0.35 eV off on average (16% of their size). That missed our marks, but beat predicting no change between like cases. The others' mean misses were: HISS 0.36 eV (17%), r²SCAN 0.39 eV (18%). At the Si and Ge of a channel, its barriers counted from H₂ in the gas were on average 0.33 eV too low (21%), and its energies to free an H atom 0.48 eV too high (18%). Some of the measured barriers count from H₂ dissolved in the oxide, which could move that first error by 0.1 eV (6%) either way. Those are all in Si, SiGe, SiC or SiO₂, and no other material's, passivant's or step's energy was checked. r²SCAN's anharmonic X–H stretches were on average 2.6% from 12 measured ones, some of them on free surfaces. That failed our check, as it did no better between like cases than predicting no change. Against 10 measured levels of dangling bonds at Si and SiC under SiO₂, HSE06 was 0.58 eV off on average (28% of the gap). That failed our check, as it did no better between like cases than predicting no change. On Si its +1/0 levels were on average 0.31 eV too low (28%), and its 0/−1 levels 0.13 eV too high (12%). On SiC those of a C adatom over a second-layer C, which may not be the measured centre, were 2.01 eV too high (62%). Against 46 measured levels of main-group defects in bulk crystals, placed in the middle of such stacks' channels, HSE06 gave a value for 43, and was 0.13 eV off on average (7% of the gap). That missed our marks, but beat predicting no change between like cases. Against 24 measured levels of transition metals placed likewise, HSE06 was 0.18 eV off on average (13% of the gap). That passed our check. Against 9 measured levels in insulators, which are less surely assigned, HSE06 gave a value for 7, and was 0.54 eV off on average (8% of the insulator's calculated gap), mostly too low. That missed our marks, but beat predicting no change between like cases. Against 36 measured valence offsets at insulators, HSE06 was 0.73 eV off on average (36% of their size), mostly too low. That missed our marks, but beat predicting no change between like cases. HSE06's isotropic hyperfine couplings were a median of 22% from 9 measured ones. That missed our marks, but beat predicting no change between like cases. A 4×4 k-mesh moved r²SCAN's formation energies of seven defects by up to 0.03 eV (about 1%) in a stack on Si that is 12 Å wide, and a Si vacancy's by 0.18 eV (about 5%) in one of 11 Å. The search for forms had one round unless the method says two, and it can miss a lower one, above all in a glass. After one round, a harder search put some charge over 0.1 eV lower in r²SCAN in 18 of 70 random defects, by 0.55 eV on average (19% of those formation energies) and up to 1.3. After two, a third round did so in 8 of 50 others, by 0.47 eV on average (23% of those formation energies) and up to 1.0. A state with fewer than two unpaired electrons had our DFT code's light search for lower electronic states, and its standard one lowered none of 180 such states. In 139 defects, VASP's r²SCAN levels on the same structures differed by 0.02 eV on average (0.8% of the first layer's HSE06 gap). In 73 cases drawn at random, a wider search from another seed found a passivated form over 0.1 eV lower in r²SCAN for 21, by up to 3.44 eV (74% of its binding energy). In 69 cases, VASP's r²SCAN binding energy on the same structures differed by 0.03 eV on average (0.5%).", "notes": ["The passivated site is the clean stack's own, which was built round this H.", "In each charge the search preferred forms in which the passivant stays as a cap on that atom. One with other bonds can be lower.", "The lone interstitial: In HSE06's charge +1 it brings the new bonds Si49–H213 and Si58–H213. In HSE06's charge −1 it brings the new bond Si49–H213.", "Bare: In r²SCAN the search found a lower electronic state for charge +1, whose energy is given without a relaxation of its own.", "Bare: At a level outside the gap of Si₀.₇₅Ge₀.₂₅, one of the two charges would in time give its carrier to those bands. It stays at the defect here, since this thin cell's gap is wider or its own atoms hold it.", "With the passivant: No other charge was run, as no form had an orbital at the defect that could take one in that range. This cell can't show a shallow level."], "conventions": "Edges, levels and orbitals count from each functional's own valence edge of Si₀.₇₅Ge₀.₂₅, where that layer comes nearest to the bare defect, though a lone interstitial inside that layer counts from the edge at its own place. A built-in field makes that edge vary with depth, which moves any energy that changes the charge. A binding energy is what it takes to remove the passivant, and a reaction energy is negative where passivation gives energy off. An energy at an edge or at mid-gap has the Fermi level there in Si₀.₇₅Ge₀.₂₅, and each defect in its lowest held charge. Atoms keep their numbers in the clean stack, added ones follow those, and z runs across the layers. Each near atom is at its periodic image nearest the defect, so a bond may cross the cell's edge. An IAO charge is an atom's charge in our DFT code's intrinsic atomic orbitals.", "band_edges_eV": {"HSE06": {"Si₀.₇₅Ge₀.₂₅": {"valence": 0.0, "conduction": 1.01}, "amorphous SiO₂": {"valence": -4.16, "conduction": 3.31}}, "HISS": {"Si₀.₇₅Ge₀.₂₅": {"valence": 0.0, "conduction": 1.27}, "amorphous SiO₂": {"valence": -4.7, "conduction": 3.84}}, "TASK": {"Si₀.₇₅Ge₀.₂₅": {"valence": 0.0, "conduction": 0.94}, "amorphous SiO₂": {"valence": -3.94, "conduction": 4.55}}, "r²SCAN": {"Si₀.₇₅Ge₀.₂₅": {"valence": 0.0, "conduction": 0.67}, "amorphous SiO₂": {"valence": -3.56, "conduction": 2.8}}, "G₀W₀ from HSE06, in the bulk crystal, on HSE06's scale, with no like correction to the defect's levels": {"known_error": "G₀W₀'s edges aren't shown to be better than the hybrids'. It has no vertex terms or vibrations, its gap of Si is 1.41 eV, or 26% over the 1.12 measured at room temperature, and a start from r²SCAN made seven crystals' gaps 6 to 15% narrower.", "Si₀.₇₅Ge₀.₂₅": {"valence": -0.55, "conduction": 0.72}}}, "binding_energy_eV": {"against a free H atom": {"with both in charge 0": {"HSE06": 3.26, "HISS": 3.34, "r²SCAN": 3.3}, "at the valence edge": {"HSE06": 3.26, "HISS": 3.34, "r²SCAN": 3.3}, "at mid-gap": {"HSE06": 3.24, "HISS": 3.34, "r²SCAN": 3.23}, "at the conduction edge": {"HSE06": 2.74, "HISS": 2.86, "r²SCAN": 2.89}}, "against interstitial H, as found at one place 8.6 Å into the Si₀.₇₅Ge₀.₂₅": {"at the valence edge, where HSE06 gives that the charge +1": {"HSE06": 2.02, "r²SCAN": 2.16}, "at mid-gap, where HSE06 gives that the charge +1": {"HSE06": 2.5, "r²SCAN": 2.39}, "at the conduction edge, where HSE06 gives that the charge −1": {"HSE06": 1.53, "r²SCAN": 1.73}}}, "reaction_energy_at_mid-gap_eV": {"exchanging atoms with H₂ molecules": {"HSE06": -0.98, "HISS": -1.08, "r²SCAN": -0.89}}, "effect on the gap of Si₀.₇₅Ge₀.₂₅": {"bare, it has a deep level in the gap; with the passivant, it is neutral across the gap": ["HSE06", "HISS", "r²SCAN"]}, "lowest_held_charges_as_the_Fermi_level_rises_through_that_gap": {"bare": {"HSE06": ["0", "−1"], "HISS": ["0", "−1"], "TASK": ["0", "−1"], "r²SCAN": ["0", "−1"]}, "passivated": {"HSE06": ["0"], "HISS": ["0"], "r²SCAN": ["0"]}}, "charge_transition_levels_eV": {"bare": {"+1/0": {"HSE06": -0.27, "HISS": -0.17, "TASK": -0.62, "r²SCAN": -0.36}, "0/−1": {"HSE06": 0.48, "HISS": 0.79, "TASK": 0.33, "r²SCAN": 0.26}}, "passivated": "No deep level was found."}, "agreement_of_the_functionals": {"spread_of_the_binding_energy_at_mid-gap": "0.11 eV, or 3% of HSE06's binding energy", "all_give_the_reaction_with_the_elements_one_sign": true, "all_give_one_effect_on_the_gap": true}, "bare_at_mid-gap_in_HSE06": [{"charge": "−1", "net_spin_moment_mu_B": 0, "atoms": [{"atom": "Ge102", "bonds_angstrom": {"Si94": 2.45, "Si105": 2.454, "Ge91": 2.517}, "bond_angles_degrees": [94.0, 95.7, 103.3], "iao_charge": -0.31, "iao_charge_in_the_clean_stack": -0.04}], "largest_move_of_a_host_atom_angstrom": {"within 5 Å": 0.46, "beyond": 0.06}, "localised_orbitals": [{"eV": -0.01, "spin": "both", "filling": 1.0, "share_on_the_near_atoms": 0.71, "largest_shares": {"Ge102": 0.41, "Si94": 0.09}}], "included_correction_for_periodic_images_eV": 0.05}], "passivated_in_HSE06": [{"charge": "0", "net_spin_moment_mu_B": 0, "atoms": [{"atom": "Ge102", "bonds_angstrom": {"H106": 1.535, "Si105": 2.396, "Si94": 2.404, "Ge91": 2.467}, "bond_angles_degrees": [105.4, 105.4, 105.4, 106.7, 115.8, 117.1], "iao_charge": -0.04, "iao_charge_in_the_clean_stack": -0.04}, {"atom": "H106", "bonds_angstrom": {"Ge102": 1.535}, "iao_charge": -0.05, "iao_charge_in_the_clean_stack": -0.04}], "distances_across_the_defect_angstrom": {"Ge102–H106": 1.53}, "largest_move_of_a_host_atom_angstrom": {"within 5 Å": 0.0, "beyond": 0.01}, "included_correction_for_periodic_images_eV": 0.0, "near_atoms_angstrom": {"Ge102": [-0.5, 0.53, -0.22], "H106": [0.5, -0.53, 0.22], "Si94": [-1.97, -0.58, -1.77], "Ge91": [0.79, 2.13, -1.59], "Si105": [-1.53, 1.8, 1.53], "O158": [1.6, 1.51, 1.92], "O212": [-1.92, -2.62, 0.54], "O209": [-0.51, 2.96, 2.06], "O155": [2.97, -0.64, 2.0], "Si86": [-0.6, -2.0, -3.07], "Si101": [-3.15, -2.01, -0.39], "O150": [-2.21, 1.11, 2.84], "O143": [-2.71, 2.52, 0.7], "Si133": [3.09, 0.94, 2.02], "Si97": [2.75, -2.77, -0.56], "Ge89": [0.81, -3.44, -1.77], "Si90": [3.56, -0.77, -1.66], "O195": [2.57, -2.91, 1.1], "O178": [-0.55, -2.9, 2.83]}}], "hydrogen's_vibrations_in_r²SCAN": {"charge": "0", "stretches_with_only_that_bond's_atoms_moving_per_cm": [{"bond": "Ge102–H106", "length_angstrom": 1.534, "with_H": {"harmonic": 2075, "anharmonic_fundamental": 2006}, "with_D": {"harmonic": 1478, "anharmonic_fundamental": 1443}}], "harmonic_modes_of_its_H_with_all_other_atoms_held_per_cm": [584, 646, 2062], "their_zero_point_energy_eV": {"H": 0.204, "D": 0.144}}, "run_times": ["r²SCAN relaxation in our DFT code, 43 runs (211 to 213 atoms): 31 to 827 s each on 16 vCPUs (AMD EPYC, AMD EPYC 9755, AMD EPYC 9R45, Intel Xeon, Intel Xeon 6975P-C, Intel Xeon Platinum 8375C, Intel Xeon Platinum 8488C).", "search of the defect's forms with the learned potential PET-MAD, 4 runs (211 to 213 atoms): 181 to 345 s each on 16 vCPUs (AMD EPYC).", "r²SCAN single point with a search for lower states in our DFT code, 8 runs (211 to 213 atoms): 92 to 510 s each on 16 vCPUs (AMD EPYC, AMD EPYC 9755, Intel Xeon, Intel Xeon 6975P-C).", "r²SCAN rough single points on the proposed forms in our DFT code, 10 runs (211 to 213 atoms): 50 to 182 s each on 16 vCPUs (AMD EPYC 9755, AMD EPYC 9R45, Intel Xeon, Intel Xeon 6975P-C).", "HSE06 relaxation in our DFT code, 12 runs (211 to 213 atoms): 253 to 1,616 s each on 16 vCPUs (AMD EPYC, Intel Xeon).", "HSE06 single point with a search for lower states in our DFT code (212 atoms): 30 s on one H200.", "HSE06 single point with a search for lower states in our DFT code, 7 runs (211 to 213 atoms): 551 to 2,065 s each on 32 vCPUs (AMD EPYC, AMD EPYC 9755, Intel Xeon).", "HISS single point with a search for lower states in our DFT code, 3 runs (211 atoms): 50 to 59 s each on one H100.", "HISS single point with a search for lower states in our DFT code (212 atoms): 56 s on one H200.", "TASK single point with a search for lower states in our DFT code, 3 runs (211 atoms): 11 to 17 s each on one H100.", "TASK single point with a search for lower states in our DFT code (212 atoms): 88 s on 16 vCPUs (AMD EPYC).", "relaxations with a learned potential, and not DFT, 7 runs (212 to 213 atoms): 4 to 9 s each on one shared H100.", "HISS single point with a search for lower states in our DFT code (212 atoms): 469 s on 32 vCPUs (AMD EPYC).", "r²SCAN displacements of hydrogen in our DFT code (212 atoms): 233 s on 16 vCPUs (AMD EPYC)."]}